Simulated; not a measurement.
{"formula": "Rb5EuMo4O16", "space_group": "P2/m", "property": "orbital make-up of the electronic states", "method": {"name": "r²SCAN, with Löwdin's projections of the states", "program": "our DFT code", "known_error": "In our tests on 61 crystals, our DFT code and VASP agreed within 0.05 eV on a centre and 1 point on a share nine times in ten, but another choice of orbitals often changes a share by 10 to 60% of itself, and typically moves a centre by 0.1 eV, or by 0.3 for an early metal's d and 0.7 for a metal's p."}, "notes": ["Our DFT code projects the states on free atoms' orbitals, made orthogonal by Löwdin's method, and our own script averages over energy, so counts and shares are approximate.", "A shell's centre is the mean energy of the middle 80% of its filled states, over all its element's atoms, and its marks are the means around their 10% and 90% points. Its count includes its share of the bonds, so a formally empty shell has one too.", "What a shell has below the lowest energy that is counted, as in the 2s bands of N, O and F, is left out, so its count can be short.", "Energies are from the valence-band top, and states are counted down to −12 eV, or −17 for Rb 4p. A shell may have gaps between its marks, so its centre is a mean and needn't be a level. Weight in a distant band can pull a mark far out, and the centre too.", "The shares of the highest filled and the lowest empty state are means over any states that are degenerate with them. Those within 0.3 eV can differ, since a flatter band nearby can outweigh that state.", "The rest of the states lies in shells that aren't named, such as most elements' outer s, or in no orbital, as between the atoms. Most metals' empty p shells aren't projected on, so their neighbours' counts and shares take in part of that weight.", "The d shell of Eu is wide enough to take in part of the neighbours' states, so its weight in the filled states can be too high.", "These states are calculated without spin–orbit coupling, which would split Eu 4f and Rb 4p.", "The remaining notes are on the crystal's structure and ground state.", "r²SCAN puts Eu's filled 4f levels too high, which narrows the gap of a compound of divalent Eu or closes it, and its volume can be 5% too small. It also binds trivalent Eu too weakly, by about 0.6 eV for each Eu atom beyond its usual error, in our test against measurement.", "Beside the open 4f shell of trivalent Ce, Eu or Yb, the gap in r²SCAN usually opens at the 4f levels, and was 4 to 8 times too narrow in our tests on five oxides.", "r²SCAN can choose the wrong magnetic order, or give one to a crystal that really has none."], "caution": "The crystal's structure or ground state is in some doubt; see the notes after the results.", "structure": {"cell": {"a": 8.059, "b": 6.142, "c": 9.877, "beta": 107.04}, "sites": [["Rb", "1a", 0, 0, 0], ["Rb", "2m", 0.4136, 0, 0.8085], ["Rb", "2n", 0.1441, 0.5, 0.7068], ["Eu", "1h", 0.5, 0.5, 0.5], ["Mo", "2m", 0.1996, 0, 0.4054], ["Mo", "2n", 0.2907, 0.5, 0.1019], ["O", "2m", 0.0279, 0, 0.6588], ["O", "2m", 0.2791, 0, 0.261], ["O", "2n", 0.1025, 0.5, 0.1555], ["O", "2n", 0.4769, 0.5, 0.2614], ["O", "4o", 0.2845, 0.2417, 0.5055], ["O", "4o", 0.295, 0.2711, -0.0034]], "relaxed_in": "r²SCAN", "starting_structure": "a guess, made by putting other elements into another crystal's structure, and relaxing or resizing it with learned potentials"}, "values": {"filled_shells": {"Rb 4p": {"electrons_per_atom": 6.0, "centre_eV": -8.31, "lower_mark_eV": -8.7, "upper_mark_eV": -7.8}, "Eu 5d": {"electrons_per_atom": 1.1, "centre_eV": -2.7, "lower_mark_eV": -4.2, "upper_mark_eV": -1.1}, "Eu 4f": {"electrons_per_atom": 6.2, "centre_eV": -0.84, "lower_mark_eV": -1.7, "upper_mark_eV": -0.1}, "Mo 4d": {"electrons_per_atom": 3.4, "centre_eV": -3.41, "lower_mark_eV": -4.0, "upper_mark_eV": -2.9}, "O 2p": {"electrons_per_atom": 4.8, "centre_eV": -1.75, "lower_mark_eV": -3.7, "upper_mark_eV": -0.4}}, "shares_within_0.3_eV_of_the_valence_band_top_percent": {"O 2p": 81, "Eu 4f": 16, "the rest": 2}, "shares_within_0.3_eV_of_the_conduction_band_bottom_percent": {"Eu 4f": 84, "O 2p": 13, "Mo 4d": 1, "the rest": 2}, "shares_of_the_highest_filled_state_percent": {"O 2p": 58, "Eu 4f": 40, "the rest": 2}, "shares_of_the_lowest_empty_state_percent": {"Eu 4f": 86, "O 2p": 11, "Mo 4d": 1, "the rest": 2}, "other_spins_edge_below_the_valence_band_top_eV": 0.11, "other_spins_edge_above_the_conduction_band_bottom_eV": 3.61, "top_and_bottom_have_opposite_spins": false}, "ground_state": {"method": "r²SCAN", "program": "our DFT code", "energy_above_hull_meV_per_atom": 0, "magnetic_order": "ferromagnetic", "kind_of_order_is_decided_in_this_method": false}, "notes_on_the_results": {"notes": ["The highest energy at which Rb 4p holds most of the states is −7.73 eV, and the next band begins 3.40 eV above that.", "The remaining notes are on the crystal's structure and ground state.", "Its Eu has a moment of about 6 μB, which marks it as trivalent, or nearly so. The real trivalent ion has no moment in its ground state, since its orbital moment, which is left out here, cancels its spin. r²SCAN also puts its one empty majority-spin 4f level at or just above the Fermi level, which closes any real gap or makes it far too narrow.", "The magnetic order is undecided, since the lowest states are too close to rank with confidence."]}, "run_times": {"this_property": ["Our DFT code, r²SCAN single point with density of states (26 atoms, 60 k-points, 432-point k-mesh for the density of states, spin-polarised): 1.8 min on 16 vCPUs (AMD EPYC)."]}}